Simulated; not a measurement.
{"series": "Fluorite oxides with 2 Ti on cation sites, in a cell of 32 formula units, as a (111) film at +3% strain", "what_changes": "the host", "about": "These values are gathered from the members' own records, and the series may have further members that aren't given here. A pair of members is compared in the methods that have both. The methods disagree on it if two put it in opposite orders, each by more than any stated margin, and it's otherwise too close to tell if one is within that margin. Signs are counted likewise. A percentage is null where the mean size is within the margin. Agreement between methods doesn't show that they're right.", "quantities": [{"quantity": "the monoclinic (P2₁/c) phase's energy over that of the polar phase in the film's named orientation, in meV per formula unit"}, {"quantity": "the tetragonal (P4₂/nmc) phase's energy over that of the polar phase in the film's named orientation, in meV per formula unit"}, {"quantity": "the best-oriented polar phase's energy over that of the polar phase in the film's named orientation, in meV per formula unit"}, {"quantity": "the polar phase's gap, in eV", "methods_and_checks": ["DFT, from structures that the learned potential PET-MAD proposed. Each semilocal functional has its own relaxations, and any other method is a single point on those of r²SCAN+rVV10. A film is a bulk cell, strained from its own composition's stress-free polar phase. The gap counts a defect's level. The nearest checks against measurements follow. The HSE06 gap, against a film of Hf0.5Zr0.5O2: 6% too high on 1 value (mark 10%). This met our marks."], "members": [{"member": "Hf0.5Zr0.5O2", "note": "The polar phase isn't kept in r²SCAN and PBEsol.", "r²SCAN+rVV10": 3.43, "LDA": 2.98, "HSE06": 4.72}, {"member": "HfO2", "note": "The polar phase isn't kept in r²SCAN and PBEsol.", "r²SCAN+rVV10": 3.41, "LDA": 2.97, "HSE06": 4.71}, {"member": "ZrO2", "note": "The polar phase isn't kept in r²SCAN and PBEsol. Its own record lists a doubt. The cell that is listed as the polar phase is strongly distorted, and lies 27% of the way to the tetragonal phase.", "r²SCAN+rVV10": 3.5, "LDA": 3.03, "HSE06": 4.76}], "agreement": {"margin": 0.03, "all methods": {"on_each_member's_sign": {"agree": 3, "disagree": 0}, "on_each_pair's_order": {"agree": 2, "disagree": 0, "too_close_to_tell": 1}}, "LDA against r²SCAN+rVV10": {"on_each_member's_sign": {"agree": 3, "disagree": 0}, "on_each_pair's_order": {"agree": 2, "disagree": 0, "too_close_to_tell": 1}, "mean_difference": -0.453, "mean_absolute_difference_in_changes_between_members_as_percent_of_their_mean_size": 33.3}, "HSE06 against r²SCAN+rVV10": {"on_each_member's_sign": {"agree": 3, "disagree": 0}, "on_each_pair's_order": {"agree": 2, "disagree": 0, "too_close_to_tell": 1}, "mean_difference": 1.28, "mean_absolute_difference_as_percent_of_the_mean_size": 37.2, "mean_absolute_difference_in_changes_between_members_as_percent_of_their_mean_size": 44.4}}}, {"quantity": "the barrier to uniform reversal by the tetragonal structure, in meV per formula unit"}, {"quantity": "the barrier to uniform reversal across the cation planes, in meV per formula unit"}, {"quantity": "the barrier on the lowest free path found, in meV per formula unit"}, {"quantity": "the polarisation that reverses by the tetragonal structure, in μC/cm²", "methods_and_checks": ["DFT, from structures that the learned potential PET-MAD proposed. Each semilocal functional has its own relaxations, and any other method is a single point on those of r²SCAN+rVV10. A film is a bulk cell, strained from its own composition's stress-free polar phase. The nearest checks against measurements follow, for r²SCAN+rVV10. The polarisation by the tetragonal route, against spontaneous ones inferred from Y-doped HfO2 films: 12% off on 3 values (mark 20%). This met our marks. That polarisation, against √3 times the remanent one of (111) HfO2 films with Ce, Y or Zr: 2.1 times as large on 5 values (mark 20%); the changes are 46% off; 2 of 2 go the right way. This missed our marks. A remanent value counts only the part of a film that is polar and switches."], "members": [{"member": "Hf0.5Zr0.5O2", "note": "The polar phase isn't kept in r²SCAN and PBEsol.", "r²SCAN+rVV10": 39.7, "LDA": 45.9}, {"member": "HfO2", "note": "The polar phase isn't kept in r²SCAN and PBEsol.", "r²SCAN+rVV10": 41.2, "LDA": 47.0}, {"member": "ZrO2", "note": "The polar phase isn't kept in r²SCAN and PBEsol. Its own record lists a doubt. The cell that is listed as the polar phase is strongly distorted, and lies 27% of the way to the tetragonal phase.", "LDA": 44.1}]}, {"quantity": "the polarisation that reverses across the cation planes, in μC/cm²", "methods_and_checks": ["DFT, from structures that the learned potential PET-MAD proposed. Each semilocal functional has its own relaxations, and any other method is a single point on those of r²SCAN+rVV10. A film is a bulk cell, strained from its own composition's stress-free polar phase. The nearest checks against measurements follow, for r²SCAN+rVV10. The polarisation by the tetragonal route, against spontaneous ones inferred from Y-doped HfO2 films: 12% off on 3 values (mark 20%). This met our marks. That polarisation, against √3 times the remanent one of (111) HfO2 films with Ce, Y or Zr: 2.1 times as large on 5 values (mark 20%); the changes are 46% off; 2 of 2 go the right way. This missed our marks. A remanent value counts only the part of a film that is polar and switches."], "members": [{"member": "Hf0.5Zr0.5O2", "note": "The polar phase isn't kept in r²SCAN and PBEsol.", "r²SCAN+rVV10": 79.3, "LDA": 75.4}, {"member": "HfO2", "note": "The polar phase isn't kept in r²SCAN and PBEsol.", "r²SCAN+rVV10": 79.9, "LDA": 77.8}, {"member": "ZrO2", "note": "The polar phase isn't kept in r²SCAN and PBEsol. Its own record lists a doubt. The cell that is listed as the polar phase is strongly distorted, and lies 27% of the way to the tetragonal phase.", "LDA": 76.6}]}]}